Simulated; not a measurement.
{"formula": "Fe3Co", "space_group": "P4/mmm", "property": "pair of antisites", "of": {"defect": "Co and Fe on each other's sites", "charge": 0}, "method": {"name": "r²SCAN supercell, relaxed in a fixed cell", "program": "dft", "known_error": "It wasn't checked against measurement; in our tests larger cells changed it by up to 0.52 eV, and may change it by more where the two atoms aren't neighbours or leave their sites."}, "notes": ["Those differ slightly, which adds to the error of any difference between the runs, and can by itself fail a check.", "Two nearby atoms of unlike elements, from among Co and Fe, were exchanged in a ferromagnetic supercell of 64 atoms that repeats every 9.8 Å, and all atoms were relaxed in the fixed cell.", "An element's sites are numbered in the order in which the structure lists them.", "The remaining notes are on the crystal's structure and ground state.", "r²SCAN puts the magnetic metals Cr, Fe and Co too low in energy beside many of their compounds, so one that has been made can seem unstable, most of all where that element is among its competing phases.", "r²SCAN can give a metal moments that are too large, or that the real one lacks, and can choose the wrong order."], "values": {"energy_to_exchange_two_nearby_atoms_eV": 0.0}, "structure": {"cell": {"a": 4.022, "c": 2.834}, "sites": [["Fe", "1a", 0, 0, 0], ["Fe", "2e", 0, 0.5, 0.5], ["Co", "1c", 0.5, 0.5, 0]], "relaxed_in": "r²SCAN", "starting_structure": "a calculated one from the Materials Project"}, "ground_state": {"method": "r²SCAN", "program": "dft", "energy_above_hull_meV_per_atom": 5, "magnetic_order": "ferromagnetic"}, "notes_on_the_results": {"notes": ["The cheapest pair is Co–Fe1 (2.84 Å), whose exchange takes 0.00 eV.", "The mean distance to the atoms that were nearest to each site goes from 2.46 to 2.47 Å with Fe on Co's site (8 Fe) and from 2.46 to 2.45 Å with Co on Fe1's site (8 Fe).", "The exchanged atoms' moments: Fe +2.7 μB, against +2.7 on its own site; Co +1.9 μB, against +1.9 on its own site. Each is counted in a sphere whose size follows the atom's shortest bond, so part of a change can come from that. It changes the crystal's net moment by +0.06 μB.", "A learned potential (PET-OMat) gave DFT its first guesses, and found no other low minimum by pushing the atoms around this pair, leaving aside any in which it goes back. Also relaxed: Co–Fe2 (2.46 Å), 0.26 eV higher. That comparison is only on the relaxation's coarser k-points."]}, "run_times": {"this_property": ["The learned potential PET-OMat, relaxations of a supercell with an antisite pair (64 atoms, 2 defect positions): 28 s on 16 vCPUs (AMD EPYC).", "r²SCAN relaxation in a fixed cell, 3 runs (64 atoms, 3×3×3 k-mesh, spin-polarised, 4 steps): 2.6 to 4.0 min each on 16 vCPUs (AMD EPYC), summing to 10 min.", "r²SCAN single point, 3 runs (spin-polarised): from 5 s (4 atoms, 432 k-points) to 6.5 min (64 atoms, 3×3×3 k-mesh) on 4 vCPUs, summing to 7.2 min.", "r²SCAN single point (64 atoms, 3×3×3 k-mesh, spin-polarised): 11 s on one H100 GPU.", "r²SCAN single point, 2 runs (64 atoms, spin-polarised): 4.1 min (3×3×3 k-mesh) and 5.3 min (192 k-points) on 16 vCPUs (AMD EPYC).", "r²SCAN single point (64 atoms, 3×3×3 k-mesh, spin-polarised): 18 s on one H100 GPU.", "Together these used 5.8 vCPU-hours and 29 s of an H100.", "Its runs, timed or not, include those on the perfect crystal."]}}